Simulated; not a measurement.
{"formula": "Cu11V6O26", "space_group": "P-1", "property": "effective masses", "method": {"name": "r²SCAN without spin–orbit coupling or phonons, as the bare bands' conductivity masses, averaged over each edge's carriers at 300 K", "program": "The DFT code and BoltzTraP2 26.3.1"}, "notes": ["A carrier's mass is the harmonic mean over directions.", "The distance to the next band is the least at one k-point, among the states within 0.1 eV of the edge.", "The moments are held in their order, which a real crystal may have lost at 300 K. Another order, even of nearly the same energy, can halve or double a heavy mass.", "Values are capped at 50 mₑ. A heavier mass is only rough, and the interpolation's noise can make it far too light.", "The remaining notes are on the crystal's structure and ground state.", "r²SCAN can choose the wrong magnetic order, or give one to a crystal that really has none."], "caution": "Some of these results are doubtful; see the notes after them.", "structure": {"cell": {"a": 8.044, "b": 8.132, "c": 8.206, "alpha": 106.15, "beta": 107.28, "gamma": 91.01}, "sites": [["Cu", "1a", 0, 0, 0], ["Cu", "2i", 0.1327, 0.7888, 0.2569], ["Cu", "2i", 0.1366, 0.3757, 0.1444], ["Cu", "2i", 0.279, 0.5796, 0.5094], ["Cu", "2i", 0.2796, 0.1625, 0.8571], ["Cu", "2i", 0.4962, 0.2951, 0.6623], ["V", "2i", 0.0775, 0.1908, 0.4385], ["V", "2i", 0.2671, 0.5882, 0.9362], ["V", "2i", 0.4328, 0.0946, 0.2456], ["O", "2i", 0.0249, 1.0039, 0.2494], ["O", "2i", 0.0901, 0.7869, 0.4778], ["O", "2i", 0.1109, 0.3685, 0.3704], ["O", "2i", 0.1142, 0.7271, 0.9933], ["O", "2i", 0.1809, 0.3799, 0.9272], ["O", "2i", 0.2405, 0.1223, 0.0731], ["O", "2i", 0.2603, 0.1851, 0.6112], ["O", "2i", 0.2685, 0.5963, 0.2789], ["O", "2i", 0.284, 0.5727, 0.7359], ["O", "2i", 0.3754, 0.946, 0.3247], ["O", "2i", 0.3924, 0.9595, 0.8196], ["O", "2i", 0.4683, 0.6657, 0.0886], ["O", "2i", 0.4901, 0.2898, 0.4233]], "relaxed_in": "r²SCAN", "starting_structure": "a measured one from the Crystallography Open Database"}, "values": {"electron_mass_mₑ": 33, "electron_masses_by_direction_mₑ": {"at 34° from c": 21, "at 30° from the normal to the bc plane": 30, "at 13° from b": "over 50"}, "electron_density_of_states_mass_mₑ": 15, "effective_density_of_conduction_states_at_300_K_per_cm3": 1.4e+21, "distance_to_the_next_conduction_band_of_its_spin_eV": 0.0, "hole_mass_mₑ": 22, "hole_masses_by_direction_mₑ": {"at 7° from c": 15, "at 34° from the normal to the bc plane": 23, "at 35° from b": 40}, "hole_density_of_states_mass_mₑ": 13, "effective_density_of_valence_states_at_300_K_per_cm3": 1.2e+21, "distance_to_the_next_valence_band_of_its_spin_eV": 0.0}, "ground_state": {"method": "r²SCAN", "program": "dft", "energy_above_hull_meV_per_atom": 10, "magnetic_order": "antiferromagnetic"}, "notes_on_the_results": {"notes": ["Electrons: 21.0 mₑ at 34° from c, 30.4 at 30° from the normal to the bc plane and 93 at 13° from b, with a harmonic mean of 32.9. Their density-of-states mass, with all bands and valleys, is 14.8 mₑ. At the edge's own wavevector, the next band of its spin lies 0.02 eV higher. Among the states within 0.1 eV of the edge, that vertical distance falls to zero.", "The gap of these bands, 1.11 eV, is well under HSE06's, 3.19, but HSE06 can overstate the gaps of such compounds, so either may be the nearer.", "The magnetic cell is twice as large as the crystal's primitive cell. That folds the bands, so the next band can be the same one, brought from another wavevector.", "A check of the slopes at some points suggests that the interpolation makes the holes about 10% too heavy.", "The remaining notes are on the crystal's structure and ground state.", "In rougher runs, whose k-points may differ, another magnetic order has nearly the lowest one's energy, and a gap in r²SCAN that is about 0.3 eV narrower.", "Without a U, the gap in r²SCAN of a compound with moments on an open d shell can be several times too narrow."], "on_the_method": {"known_error": "We have no test on magnets or on bands as narrow as its electrons' and holes', whose masses depend strongly on the functional, and whose real carriers often hop as small polarons."}}, "run_times": {"this_property": ["r²SCAN single point with band energies, 10 runs (86 atoms, 64 k-points, spin-polarised): from 35 min (bands at 31 k-points) to 49 min (bands at 104 k-points) on 16 vCPUs (AMD EPYC), summing to 7.2 h.", "BoltzTraP2, band interpolation and Boltzmann transport (86 atoms, 58 bands, 173 irreducible k-points): 11 s on 4 vCPUs (AMD EPYC).", "Together these used 116 vCPU-hours."]}}